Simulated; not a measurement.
{"material": "amorphous SiO₂/largely crystalline HfO₂ with an oxide layer of 75% In and 25% Ti", "family": "dipole layers between amorphous silica and largely crystalline hafnia", "design": {"dopant": "In", "codopant": "Ti", "share": 25}, "added_cations_1e14_per_cm2": {"In": 5.44, "Ti": 1.81}, "method": "Learned potentials made this structure. NEP89 quenched the two films, and PET-MAD relaxed them, and then, with every mass set to 25 u, melted the middle of the stack at 5000 K, held it at 3200 K for 4.5 ps, cooled it to 1400 K in 9 ps and then to 100 K, and relaxed it. r²SCAN at 500 eV (PAW, Γ point, dipole correction) then relaxed it for up to 12 steps, towards 0.12 eV/Å. Atoms tagged 0 stayed where the potentials put them, and those tagged 2 moved as one body. The undoped stacks' and crystalline oxides' values were calculated beforehand in the DFT code, with the same PAW files. A threshold shift is the vacuum step of a blank, which is the same stack with a layer of HfO₂, less this stack's.", "check_against_measurements": "This method missed its check: for six elements, differences between mean shifts were 0.32 V off, where 0.25 was allowed and predicting no change gives 0.44. That supports a large change's direction, and not its size. The other quantities are unchecked. No measured shift was compared for In. Measured with Ti alone, in other stacks: about +0.25 V for 1 nm of its oxide (Maeng et al., Applied Physics Letters 96, 082905, 2010).", "limits": "There is no silicon channel, gate metal or fixed charge, and the layer was put at the interface by hand. The potentials have no explicit long-range electrostatics. PET-MAD's energies favour large dipoles more than r²SCAN's do, so it probably exaggerates differences between layers. The slab's free faces can set its gap. The melt's height is fixed by an assumed volume for each oxide, which the added thickness mostly repeats.", "note": "This is one small glass. Its step scatters from glass to glass by 0.6 to 1.2 V, depending on the layer, so only the mean of many is a prediction. A state's shares are as the DFT code divides it among the atoms, and another division would give other shares.", "zero_of_the_shifts": "The blank only adds HfO₂ to HfO₂, which should shift nothing, yet its vacuum step lies 0.26 ± 0.05 V from that of the stack with no layer, for an unknown cause. So the zero of these shifts is unsure by about that much, and those from the blank were mostly more negative than the measured ones. This layer's mean shift is negative from the blank and positive from the stack with no layer, so the calculation doesn't show which way it moves a threshold.", "threshold_shift_of_all_cells_V": {"mean": -0.043, "standard_error": 0.065, "cells": 127, "mean_from_the_stack_with_no_layer": 0.22}, "r2SCAN": {"vacuum_step_hafnia_less_silica_eV": -0.862, "slab_gap_eV": 2.239, "highest_filled_state_shares": {"O": 0.94, "Si": 0.0, "Hf": 0.04, "Ti": 0.0, "In": 0.01}, "lowest_empty_state_shares": {"O": 0.5, "Si": 0.02, "Hf": 0.02, "Ti": 0.13, "In": 0.34}, "threshold_shift_V": 0.314, "largest_force_left_eV_per_angstrom": 0.069, "dopants": {"In": {"effective_coordination_number": 4.74, "oxygen_bond_angstrom": 2.135, "share_of_its_oxygens_on_Si": 0.3, "share_of_its_oxygens_on_Hf": 0.55}, "Ti": {"effective_coordination_number": 4.02, "oxygen_bond_angstrom": 1.846, "share_of_its_oxygens_on_Si": 0.22, "share_of_its_oxygens_on_Hf": 0.44}}, "Si_O_Si_bridges": 42, "oxygens_on_one_Si": 12, "O_O_bonds": 0}, "structure_from_the_learned_potentials": {"cell_angstrom": [10.5, 10.5, 29.0], "elements": "O O Si Si O O O O O Si O O O Si Si Si O O Si O Si O O Si O Si O Si O O O O O O O Si Si O Si O Si Si Si O O O Si Si O Si O O O O Si O O Si O O O O O O Si O O O O O Si O Hf O O O O Hf Hf Hf O O O O O Hf O Hf O Hf O O O O Hf Hf O O Hf O O O Hf Hf Hf O O O O Hf O O Hf O O Hf Hf O O O O O O O O Hf O Hf O O O O Hf O O O Hf Hf O Hf O O Hf O O O O O O O O Ti In In In In O O In In O Ti O O O", "tags": "010111000101001111101011001110110110000000100001010000011011101101010011221212221111212121112222121211121222112221121122122111121112122122211212111111111111111111111", "positions_angstrom": [[4.548, 9.423, 6.247], [9.866, 3.487, 9.305], [1.286, 8.733, 8.856], [0.629, 2.545, 9.729], [3.251, 1.389, 13.769], [3.504, 1.05, 10.89], [8.358, 1.677, 8.417], [8.595, 7.397, 7.71], [8.01, 4.345, 7.522], [4.815, 6.421, 10.226], [7.079, 8.586, 5.757], [0.254, 1.459, 10.902], [4.397, 6.359, 8.634], [4.321, 5.8, 7.137], [5.474, 8.681, 12.146], [3.249, 0.44, 12.415], [8.775, 8.629, 9.906], [8.436, 4.658, 11.974], [7.887, 5.914, 11.105], [0.946, 1.65, 8.399], [9.372, 7.342, 9.094], [2.76, 8.645, 8.168], [5.891, 1.317, 9.647], [6.435, 3.46, 15.259], [8.089, 6.135, 5.531], [7.242, 4.876, 6.178], [6.92, 9.429, 11.781], [4.374, 1.917, 9.78], [4.38, 9.797, 12.587], [6.336, 0.711, 5.275], [4.902, 7.947, 10.79], [3.552, 5.678, 10.937], [6.229, 2.314, 7.314], [5.671, 7.617, 13.339], [1.071, 7.789, 16.273], [0.662, 1.818, 6.788], [0.393, 9.435, 6.181], [3.767, 2.085, 8.249], [6.037, 2.273, 5.717], [2.039, 2.406, 6.212], [8.977, 3.139, 7.986], [6.831, 1.205, 8.315], [0.516, 10.416, 11.392], [0.237, 0.528, 5.882], [6.647, 10.227, 7.694], [4.456, 2.57, 5.576], [3.451, 2.866, 6.831], [8.391, 8.816, 11.47], [1.895, 8.942, 5.739], [3.072, 4.124, 11.088], [9.952, 2.892, 6.703], [6.951, 3.549, 5.205], [3.434, 4.455, 7.114], [9.718, 8.455, 5.588], [8.378, 7.651, 6.123], [4.398, 3.376, 10.471], [1.804, 3.573, 10.182], [3.227, 8.516, 6.594], [9.634, 9.75, 12.002], [8.233, 7.255, 12.043], [1.693, 10.435, 12.498], [3.613, 6.975, 6.267], [10.322, 10.146, 15.496], [6.321, 5.816, 10.633], [6.135, 9.835, 6.196], [8.859, 6.011, 9.833], [0.512, 7.299, 9.032], [6.722, 7.47, 16.353], [0.296, 9.447, 7.794], [5.799, 5.492, 6.571], [0.91, 9.421, 16.388], [1.207, 9.529, 10.228], [1.468, 0.134, 22.265], [5.303, 8.888, 21.786], [7.244, 3.196, 13.844], [0.099, 0.137, 23.738], [1.146, 7.226, 19.886], [9.305, 1.883, 23.366], [1.467, 7.134, 22.264], [9.305, 8.882, 23.368], [3.618, 8.951, 18.103], [3.872, 0.129, 20.02], [3.775, 1.664, 17.935], [6.438, 7.177, 20.098], [5.348, 7.136, 23.744], [7.634, 7.156, 18.378], [8.16, 0.133, 23.794], [5.072, 5.281, 19.627], [2.58, 1.884, 21.982], [10.369, 5.479, 19.575], [3.896, 3.517, 19.83], [7.673, 3.544, 16.293], [0.1, 7.136, 23.739], [8.159, 3.634, 23.792], [4.052, 8.882, 23.369], [6.716, 7.134, 22.27], [1.538, 5.2, 14.933], [0.052, 5.389, 21.781], [2.436, 0.163, 18.56], [7.828, 1.884, 21.982], [5.616, 4.889, 15.044], [9.105, 7.062, 19.92], [7.662, 3.559, 18.359], [1.467, 3.634, 22.265], [4.949, 8.843, 19.774], [8.159, 7.133, 23.795], [5.348, 0.135, 23.743], [7.828, 5.385, 21.981], [2.25, 10.408, 16.351], [5.095, 1.801, 19.709], [7.83, 8.883, 21.982], [5.348, 3.635, 23.744], [4.052, 5.383, 23.37], [6.175, 8.952, 18.173], [1.22, 3.698, 20.064], [4.053, 1.882, 23.371], [7.672, 0.135, 18.294], [3.81, 5.039, 17.852], [0.053, 8.888, 21.782], [5.302, 5.388, 21.787], [0.776, 9.463, 18.053], [0.099, 3.635, 23.737], [2.907, 3.634, 23.792], [9.155, 5.777, 17.718], [6.565, 5.318, 18.256], [10.304, 1.909, 19.641], [6.435, 3.606, 20.149], [6.717, 0.133, 22.271], [6.407, 0.088, 20.13], [9.199, 3.749, 19.677], [1.23, 1.869, 18.215], [2.908, 0.133, 23.793], [3.834, 1.189, 15.756], [0.052, 1.888, 21.78], [2.581, 8.884, 21.978], [1.17, 0.145, 20.187], [9.304, 5.383, 23.367], [6.716, 3.634, 22.27], [5.301, 1.889, 21.786], [2.486, 3.51, 18.364], [7.634, 0.274, 16.349], [2.907, 7.133, 23.792], [10.153, 8.899, 19.69], [2.58, 5.384, 21.98], [6.487, 1.91, 18.288], [4.864, 9.957, 15.676], [3.846, 7.169, 16.231], [9.066, 1.894, 17.932], [5.409, 2.311, 15.544], [8.75, 8.837, 18.179], [1.222, 5.252, 17.94], [5.071, 8.498, 16.606], [3.573, 5.172, 15.71], [2.538, 7.05, 18.131], [9.211, 1.362, 15.806], [1.675, 3.191, 14.183], [2.723, 3.874, 12.615], [10.075, 2.795, 14.358], [6.876, 6.573, 14.554], [0.029, 5.952, 16.129], [8.802, 5.61, 14.605], [8.787, 4.047, 13.643], [2.763, 3.096, 16.001], [9.142, 0.215, 19.843], [3.959, 6.992, 19.729]]}, "structure_after_r2SCAN": {"cell_angstrom": [10.5, 10.5, 29.0], "elements": "O O Si Si O O O O O Si O O O Si Si Si O O Si O Si O O Si O Si O Si O O O O O O O Si Si O Si O Si Si Si O O O Si Si O Si O O O O Si O O Si O O O O O O Si O O O O O Si O Hf O O O O Hf Hf Hf O O O O O Hf O Hf O Hf O O O O Hf Hf O O Hf O O O Hf Hf Hf O O O O Hf O O Hf O O Hf Hf O O O O O O O O Hf O Hf O O O O Hf O O O Hf Hf O Hf O O Hf O O O O O O O O Ti In In In In O O In In O Ti O O O", "tags": "010111000101001111101011001110110110000000100001010000011011101101010011221212221111212121112222121211121222112221121122122111121112122122211212111111111111111111111", "positions_angstrom": [[4.548, 9.423, 6.247], [9.877, 3.49, 9.296], [1.286, 8.733, 8.856], [0.638, 2.552, 9.729], [3.213, 1.456, 13.619], [3.444, 1.076, 10.81], [8.358, 1.677, 8.417], [8.595, 7.397, 7.71], [8.01, 4.345, 7.522], [4.829, 6.446, 10.208], [7.079, 8.586, 5.757], [0.252, 1.471, 10.906], [4.397, 6.359, 8.634], [4.321, 5.8, 7.137], [5.461, 8.727, 12.067], [3.218, 0.455, 12.324], [8.778, 8.632, 9.897], [8.458, 4.646, 11.889], [7.891, 5.914, 11.067], [0.946, 1.65, 8.399], [9.377, 7.35, 9.088], [2.76, 8.645, 8.168], [5.889, 1.321, 9.643], [6.366, 3.493, 14.999], [8.089, 6.135, 5.531], [7.242, 4.876, 6.178], [6.918, 9.456, 11.732], [4.378, 1.936, 9.765], [4.37, 9.846, 12.476], [6.336, 0.711, 5.275], [4.924, 7.99, 10.7], [3.566, 5.715, 10.92], [6.229, 2.314, 7.314], [5.601, 7.668, 13.261], [1.062, 7.805, 16.046], [0.662, 1.818, 6.788], [0.393, 9.435, 6.181], [3.767, 2.085, 8.249], [6.037, 2.273, 5.717], [2.039, 2.406, 6.212], [8.977, 3.139, 7.986], [6.831, 1.205, 8.315], [0.498, 10.42, 11.38], [0.237, 0.528, 5.882], [6.647, 10.227, 7.694], [4.456, 2.57, 5.576], [3.451, 2.866, 6.831], [8.379, 8.825, 11.452], [1.895, 8.942, 5.739], [3.102, 4.157, 11.067], [9.952, 2.892, 6.703], [6.951, 3.549, 5.205], [3.434, 4.455, 7.114], [9.718, 8.455, 5.588], [8.378, 7.651, 6.123], [4.416, 3.399, 10.444], [1.812, 3.573, 10.202], [3.227, 8.516, 6.594], [9.621, 9.754, 11.987], [8.208, 7.259, 12.022], [1.684, 10.405, 12.468], [3.613, 6.975, 6.267], [10.255, 10.091, 15.211], [6.324, 5.825, 10.613], [6.135, 9.835, 6.196], [8.868, 6.016, 9.808], [0.512, 7.299, 9.032], [6.71, 7.523, 16.129], [0.296, 9.447, 7.794], [5.799, 5.492, 6.571], [0.865, 9.435, 16.132], [1.186, 9.544, 10.21], [1.387, 0.178, 21.996], [5.221, 8.932, 21.517], [7.148, 3.184, 13.586], [0.018, 0.182, 23.469], [1.073, 7.274, 19.603], [9.224, 1.928, 23.096], [1.386, 7.178, 21.995], [9.224, 8.927, 23.099], [3.533, 8.979, 17.839], [3.792, 0.16, 19.773], [3.727, 1.666, 17.696], [6.361, 7.223, 19.825], [5.267, 7.181, 23.475], [7.57, 7.183, 18.126], [8.078, 0.178, 23.524], [5.003, 5.316, 19.358], [2.498, 1.928, 21.712], [10.298, 5.514, 19.323], [3.833, 3.555, 19.55], [7.637, 3.604, 15.997], [0.019, 7.181, 23.469], [8.078, 3.679, 23.523], [3.971, 8.927, 23.1], [6.635, 7.178, 22.001], [1.468, 5.228, 14.707], [-0.029, 5.434, 21.512], [2.359, 0.188, 18.32], [7.746, 1.929, 21.713], [5.574, 4.93, 14.781], [9.031, 7.094, 19.675], [7.602, 3.602, 18.083], [1.386, 3.678, 21.995], [4.861, 8.874, 19.512], [8.078, 7.178, 23.526], [5.267, 0.18, 23.474], [7.747, 5.429, 21.712], [2.175, 10.454, 16.101], [5.033, 1.838, 19.446], [7.749, 8.928, 21.713], [5.267, 3.68, 23.475], [3.97, 5.428, 23.101], [6.084, 9.01, 17.908], [1.148, 3.743, 19.8], [3.971, 1.927, 23.102], [7.592, 0.161, 18.044], [3.738, 5.101, 17.579], [-0.028, 8.933, 21.512], [5.22, 5.433, 21.518], [0.685, 9.512, 17.786], [0.018, 3.68, 23.467], [2.826, 3.679, 23.523], [9.094, 5.814, 17.478], [6.495, 5.35, 17.982], [10.238, 1.95, 19.372], [6.37, 3.648, 19.873], [6.636, 0.177, 22.002], [6.33, 0.131, 19.856], [9.127, 3.784, 19.403], [1.179, 1.905, 17.963], [2.826, 0.178, 23.524], [3.798, 1.222, 15.586], [-0.029, 1.933, 21.51], [2.5, 8.929, 21.709], [1.085, 0.177, 19.921], [9.223, 5.428, 23.097], [6.635, 3.679, 22.001], [5.22, 1.934, 21.517], [2.42, 3.557, 18.094], [7.539, 0.288, 16.09], [2.825, 7.178, 23.522], [10.073, 8.931, 19.433], [2.498, 5.429, 21.711], [6.431, 1.956, 18.023], [4.814, 10.004, 15.418], [3.829, 7.205, 15.952], [9.015, 1.929, 17.649], [5.34, 2.374, 15.362], [8.667, 8.87, 17.931], [1.147, 5.272, 17.683], [5.038, 8.53, 16.326], [3.532, 5.214, 15.416], [2.479, 7.076, 17.845], [9.166, 1.304, 15.565], [1.606, 3.204, 14.036], [2.812, 3.944, 12.61], [10.033, 2.762, 14.176], [6.889, 6.596, 14.354], [-0.024, 5.992, 15.894], [8.785, 5.625, 14.436], [8.729, 4.012, 13.559], [2.706, 3.145, 15.827], [9.064, 0.265, 19.572], [3.884, 7.024, 19.464]]}, "run_times": ["melt and quench of 2 cells with the learned potential PET-MAD, 64 runs (165 atoms): 2,012 to 5,506 s each on 4 vCPUs (AMD EPYC, Intel Xeon).", "r²SCAN relaxation, 127 runs (165 atoms): 102 to 1,129 s each on 16 vCPUs (AMD EPYC, Intel Xeon).", "HSE06 single point, 4 runs (165 atoms): 474 to 1,427 s each on 16 vCPUs (AMD EPYC, Intel Xeon)."]}